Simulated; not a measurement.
{"material": "Ag(111) on Ta₂O₅(110) (B-type pentoxide structure)", "family": "metal films on oxides and halides", "design": {"metal": "Ag(111)", "substrate": "Ta2O5(110)"}, "interface": "Ag(111) on Ta₂O₅(110) (B-type pentoxide structure)", "metal_structure": "fcc", "model": "A clean film on a clean face, at 0 K. It is strained to a common cell with at least six of its atoms to a layer, and never to a smaller one or a multiple of that, even where the two lattices match, so it usually meets the face at many different sites. The work of adhesion is the work to part them, or twice the metal's surface energy if that is less. The contact angle follows from it by the Young–Dupré equation.", "method": "r²SCAN+rVV10 with PAW at 450 eV, in the DFT code. The learned potential PET-MAD searched for the face's reconstruction and the film's placing, and DFT relaxed the lowest that it found, with the ceramic's lower half held and the film's outer layers rigid. There is no dipole correction. Each material's crystal and surface energy, and an insulator's band edges, were calculated once beforehand, and aren't among this design's timed runs.", "check_against_measurements": {"summary": "The work of adhesion was compared with published wetting, mostly read at second hand (Harding 1970, Ogino 1973, Li 1992, Gladkikh 2015, and others). Nearly all is of liquid drops, whose works were divided by 0.78, the median ratio of the liquids' measured tensions to the calculated surface energies. On 46 pairs, changes were 0.73 J/m² off, against 0.84 for predicting none, but changes of substrate alone were no better than predicting none, and Fe, Co and Ni on silica came out about 1 J/m² too low. So the least change is supported only for a change of metal. A single contact angle, fitted to all pairs, does better, at 0.60. Pairs that reacted in the laboratory were left out, though some are allowed here, such as Ti on MgO. The angle was not scored, and the height and the barrier are unchecked. Three pairs that were found later, on Y₂O₃ and BaTiO₃, were missed by 0.4 to 0.6 J/m², and leave those figures nearly as they are. Only 16 of the listed crystals were compared, so the rest are unchecked, as are films of Sb, Bi and compounds.", "properties": {"work of adhesion": {"bar": "missed, with an error in a change of 0.73 J/m² where at most 0.45 was allowed, and 73% of signs right where 80% were needed", "least_change_taken_as_resolved": "0.8 J/m²"}}, "failed": {"a work of adhesion's change between two substrates": "an error in a change of 0.68 J/m², against a bar of 0.45 and 0.60 for predicting no change"}}, "warnings": ["There is no Hubbard U, and no spin unless the metal is a magnet, so electrons that pass to the oxide's cations are poorly described."], "work_of_adhesion_J_per_m2": 0.79, "work_to_part_J_per_m2": 0.79, "work_to_part_before_sides_relax_J_per_m2": 0.95, "work_to_part_by_PET_MAD_J_per_m2": 0.41, "contact_angle_degrees": 111, "metal_surface_energy_J_per_m2": 1.24, "ceramic_surface_energy_mean_of_both_faces_J_per_m2": 1.43, "first_layer_above_highest_ceramic_atom_angstrom": 2.27, "first_layer_to_nearest_ceramic_atom": {"Ag–O": {"least_angstrom": 2.38, "mean_angstrom": 2.96}, "Ag–Ta": {"least_angstrom": 2.96, "mean_angstrom": 3.49}}, "in_the_top_angstrom_of_a_cell_of_the_bare_face": "2 O and 1 Ta", "area_angstrom2": 110.0, "film_principal_strains": [0.0078, -0.0514], "angle_as_laid_between_film_shortest_in_plane_bond_and_face_shortest_repeat_degrees": 0.0, "k_mesh": [5, 2, 1], "electron_barrier_with_HSE06_edges_eV": 1.98, "ceramic_HSE06_gap_on_its_mesh_eV": 4.79, "barrier_range_over_the_middle_atoms_eV": 0.72, "barrier_definition": "The bulk's HSE06 conduction edge, lined up on the electrostatic potential at the slab's middle atoms, less the slab's r²SCAN+rVV10 Fermi level. The range is the span of those atoms' line-ups. That span is between single sites of a thin, relaxed slab, and isn't the mean's error. In 173 test designs the innermost atoms alone moved the mean by at most about 0.25 eV.", "bulk_HSE06_and_r2SCAN_edges_seconds_on_16_CPUs": 100, "crystals": ["Ta₂O₅ is indexed in C2/c, with a = 12.782 Å, b = 4.846 Å, c = 5.512 Å, β = 104.2°, as DFT relaxed it. It started from the Crystallography Open Database's entry 1528678, of Nb2O5, which PET-MAD relaxed first."], "structure_relaxed_by_PET_MAD": {"cell_angstrom": [[5.512, 0.0, 0.0], [0.807, 19.957, 0.0], [0.0, 0.0, 28.897]], "elements": ["O", "O", "O", "Ta", "Ta", "Ta", "O", "O", "O", "O", "O", "O", "O", "O", "O", "Ta", "Ta", "Ta", "O", "O", "O", "O", "O", "O", "Ta", "Ta", "Ta", "O", "O", "O", "O", "O", "O", "O", "O", "O", "Ta", "Ta", "Ta", "O", "O", "O", "O", "O", "O", "Ta", "Ta", "Ta", "O", "O", "O", "O", "O", "O", "O", "O", "O", "Ta", "Ta", "Ta", "O", "O", "O", "O", "O", "O", "Ta", "Ta", "Ta", "O", "O", "O", "O", "O", "O", "O", "O", "O", "Ta", "Ta", "Ta", "O", "O", "O", "Ag", "Ag", "Ag", "Ag", "Ag", "Ag", "Ag", "Ag", "Ag", "Ag", "Ag", "Ag", "Ag", "Ag", "Ag", "Ag", "Ag", "Ag", "Ag", "Ag", "Ag", "Ag", "Ag", "Ag", "Ag", "Ag", "Ag", "Ag", "Ag", "Ag", "Ag", "Ag", "Ag", "Ag", "Ag", "Ag", "Ag", "Ag", "Ag", "Ag", "Ag", "Ag", "Ag", "Ag", "Ag", "Ag", "Ag", "Ag", "Ag", "Ag", "Ag", "Ag", "Ag", "Ag", "Ag", "Ag", "Ag", "Ag", "Ag", "Ag", "Ag", "Ag", "Ag", "Ag"], "positions_angstrom": [[5.238, 4.627, 5.5], [3.67, 11.279, 5.5], [2.101, 17.931, 5.5], [0.214, 2.833, 6.097], [4.158, 9.485, 6.097], [2.589, 16.138, 6.097], [0.276, 0.993, 5.628], [4.22, 7.646, 5.628], [2.652, 14.298, 5.628], [2.724, 0.576, 6.55], [1.156, 7.229, 6.55], [5.099, 13.881, 6.55], [1.899, 3.075, 6.663], [5.842, 9.727, 6.663], [4.274, 16.38, 6.663], [5.02, 6.116, 6.748], [3.451, 12.768, 6.748], [1.883, 19.42, 6.748], [4.558, 2.713, 7.479], [2.99, 9.365, 7.479], [1.421, 16.017, 7.479], [3.505, 5.5, 7.644], [1.936, 12.152, 7.644], [5.88, 18.804, 7.644], [2.895, 1.831, 7.968], [1.326, 8.483, 7.968], [5.27, 15.136, 7.968], [0.696, 5.204, 8.106], [4.64, 11.856, 8.106], [3.071, 18.508, 8.106], [1.092, 0.964, 8.439], [5.036, 7.617, 8.439], [3.467, 14.269, 8.439], [3.882, 0.627, 9.082], [2.314, 7.279, 9.082], [0.745, 13.931, 9.082], [2.202, 5.169, 9.203], [0.634, 11.821, 9.203], [4.577, 18.474, 9.203], [2.566, 3.295, 9.241], [0.997, 9.947, 9.241], [4.941, 16.599, 9.241], [5.362, 2.979, 10.259], [3.79, 9.634, 10.239], [2.221, 16.279, 10.254], [0.144, 1.145, 10.206], [4.092, 7.803, 10.201], [2.524, 14.446, 10.209], [4.001, 5.616, 10.276], [2.43, 12.273, 10.268], [0.859, 18.919, 10.278], [1.284, 5.325, 10.953], [5.222, 11.97, 10.951], [3.651, 18.622, 10.952], [1.702, 1.099, 11.233], [5.654, 7.763, 11.226], [4.08, 14.407, 11.239], [4.982, 4.49, 11.463], [3.404, 11.136, 11.454], [1.838, 17.785, 11.461], [4.432, 0.801, 11.737], [2.873, 7.46, 11.73], [1.296, 14.099, 11.743], [3.41, 3.601, 12.17], [1.816, 10.26, 12.137], [5.775, 16.889, 12.157], [2.85, 0.198, 12.537], [1.29, 6.857, 12.528], [5.228, 13.496, 12.547], [0.59, 3.298, 12.837], [4.495, 9.921, 12.817], [2.944, 16.58, 12.835], [5.162, 5.762, 12.859], [3.582, 12.402, 12.852], [2.017, 19.052, 12.864], [2.136, 5.464, 13.753], [0.54, 12.079, 13.763], [4.497, 18.74, 13.746], [2.204, 3.536, 13.553], [0.606, 10.166, 13.517], [4.566, 16.816, 13.537], [2.636, 1.584, 13.867], [1.078, 8.244, 13.856], [5.009, 14.873, 13.887], [5.137, 6.199, 16.137], [4.485, 23.679, 16.267], [5.364, 11.215, 16.253], [3.909, 8.735, 16.187], [7.91, 6.193, 16.119], [7.223, 23.676, 16.307], [5.575, 16.214, 16.278], [4.076, 13.716, 16.16], [8.132, 11.212, 16.125], [6.666, 8.731, 16.227], [5.766, 21.193, 16.216], [4.271, 18.674, 16.169], [8.311, 16.213, 16.219], [6.854, 13.708, 16.193], [8.509, 21.195, 16.192], [7.026, 18.685, 16.048], [6.521, 7.094, 18.574], [5.851, 24.571, 18.661], [6.738, 12.092, 18.632], [5.254, 9.589, 18.648], [3.757, 7.098, 18.556], [8.61, 24.575, 18.662], [6.938, 17.088, 18.639], [5.452, 14.572, 18.629], [3.975, 12.097, 18.602], [8.009, 9.598, 18.619], [7.123, 22.051, 18.654], [5.644, 19.56, 18.58], [4.176, 17.085, 18.652], [8.208, 14.585, 18.61], [4.364, 22.05, 18.646], [8.398, 19.568, 18.547], [7.887, 7.985, 21.045], [6.408, 5.49, 21.045], [8.089, 12.974, 21.045], [6.61, 10.48, 21.045], [5.131, 7.985, 21.045], [3.652, 5.49, 21.045], [8.29, 17.963, 21.045], [6.812, 15.469, 21.045], [5.333, 12.974, 21.045], [3.854, 10.48, 21.045], [8.492, 22.952, 21.045], [7.013, 20.458, 21.045], [5.534, 17.963, 21.045], [4.055, 15.469, 21.045], [5.736, 22.952, 21.045], [4.257, 20.458, 21.045], [5.064, 6.322, 23.398], [4.392, 23.784, 23.398], [5.266, 11.311, 23.398], [3.787, 8.816, 23.398], [7.82, 6.322, 23.398], [7.148, 23.784, 23.398], [5.467, 16.3, 23.398], [3.988, 13.806, 23.398], [8.022, 11.311, 23.398], [6.543, 8.816, 23.398], [5.669, 21.289, 23.398], [4.19, 18.795, 23.398], [8.223, 16.3, 23.398], [6.744, 13.806, 23.398], [8.425, 21.289, 23.398], [6.946, 18.795, 23.398]]}, "structure_relaxed_by_DFT": {"cell_angstrom": [[5.512, 0.0, 0.0], [0.807, 19.957, 0.0], [0.0, 0.0, 28.897]], "elements": ["O", "O", "O", "Ta", "Ta", "Ta", "O", "O", "O", "O", "O", "O", "O", "O", "O", "Ta", "Ta", "Ta", "O", "O", "O", "O", "O", "O", "Ta", "Ta", "Ta", "O", "O", "O", "O", "O", "O", "O", "O", "O", "Ta", "Ta", "Ta", "O", "O", "O", "O", "O", "O", "Ta", "Ta", "Ta", "O", "O", "O", "O", "O", "O", "O", "O", "O", "Ta", "Ta", "Ta", "O", "O", "O", "O", "O", "O", "Ta", "Ta", "Ta", "O", "O", "O", "O", "O", "O", "O", "O", "O", "Ta", "Ta", "Ta", "O", "O", "O", "Ag", "Ag", "Ag", "Ag", "Ag", "Ag", "Ag", "Ag", "Ag", "Ag", "Ag", "Ag", "Ag", "Ag", "Ag", "Ag", "Ag", "Ag", "Ag", "Ag", "Ag", "Ag", "Ag", "Ag", "Ag", "Ag", "Ag", "Ag", "Ag", "Ag", "Ag", "Ag", "Ag", "Ag", "Ag", "Ag", "Ag", "Ag", "Ag", "Ag", "Ag", "Ag", "Ag", "Ag", "Ag", "Ag", "Ag", "Ag", "Ag", "Ag", "Ag", "Ag", "Ag", "Ag", "Ag", "Ag", "Ag", "Ag", "Ag", "Ag", "Ag", "Ag", "Ag", "Ag"], "positions_angstrom": [[5.238, 4.627, 5.5], [3.67, 11.279, 5.5], [2.101, 17.931, 5.5], [0.214, 2.833, 6.097], [4.158, 9.485, 6.097], [2.589, 16.138, 6.097], [0.276, 0.993, 5.628], [4.22, 7.646, 5.628], [2.652, 14.298, 5.628], [2.724, 0.576, 6.55], [1.156, 7.229, 6.55], [5.099, 13.881, 6.55], [1.899, 3.075, 6.663], [5.842, 9.727, 6.663], [4.274, 16.38, 6.663], [5.02, 6.116, 6.748], [3.451, 12.768, 6.748], [1.883, 19.42, 6.748], [4.558, 2.713, 7.479], [2.99, 9.365, 7.479], [1.421, 16.017, 7.479], [3.505, 5.5, 7.644], [1.936, 12.152, 7.644], [5.88, 18.804, 7.644], [2.895, 1.831, 7.968], [1.326, 8.483, 7.968], [5.27, 15.136, 7.968], [0.696, 5.204, 8.106], [4.64, 11.856, 8.106], [3.071, 18.508, 8.106], [1.092, 0.964, 8.439], [5.036, 7.617, 8.439], [3.467, 14.269, 8.439], [3.882, 0.627, 9.082], [2.314, 7.279, 9.082], [0.745, 13.931, 9.082], [2.202, 5.169, 9.203], [0.634, 11.821, 9.203], [4.577, 18.474, 9.203], [2.566, 3.295, 9.241], [0.997, 9.947, 9.241], [4.941, 16.599, 9.241], [5.373, 2.988, 10.238], [3.805, 9.64, 10.219], [2.235, 16.29, 10.235], [0.129, 1.151, 10.208], [4.079, 7.804, 10.205], [2.508, 14.451, 10.211], [3.999, 5.613, 10.264], [2.429, 12.271, 10.254], [0.856, 18.916, 10.268], [1.285, 5.326, 10.942], [5.223, 11.97, 10.937], [3.649, 18.621, 10.94], [1.688, 1.092, 11.224], [5.641, 7.755, 11.217], [4.066, 14.399, 11.227], [4.975, 4.488, 11.465], [3.399, 11.135, 11.447], [1.829, 17.781, 11.462], [4.419, 0.811, 11.719], [2.861, 7.47, 11.717], [1.284, 14.112, 11.723], [3.413, 3.607, 12.152], [1.821, 10.26, 12.11], [5.777, 16.884, 12.136], [2.844, 0.194, 12.535], [1.286, 6.855, 12.531], [5.223, 13.495, 12.544], [0.551, 3.304, 12.849], [4.467, 9.933, 12.828], [2.903, 16.585, 12.853], [5.147, 5.772, 12.854], [3.57, 12.406, 12.844], [2.003, 19.057, 12.862], [2.113, 5.47, 13.743], [0.533, 12.093, 13.745], [4.487, 18.741, 13.724], [2.186, 3.537, 13.527], [0.597, 10.174, 13.485], [4.548, 16.814, 13.509], [2.624, 1.591, 13.84], [1.057, 8.255, 13.834], [4.978, 14.87, 13.866], [5.139, 6.204, 16.089], [4.467, 23.68, 16.187], [5.36, 11.209, 16.19], [3.899, 8.735, 16.112], [7.908, 6.206, 16.083], [7.22, 23.674, 16.234], [5.573, 16.23, 16.219], [4.077, 13.715, 16.104], [8.119, 11.212, 16.074], [6.654, 8.737, 16.185], [5.76, 21.199, 16.163], [4.28, 18.685, 16.12], [8.32, 16.22, 16.144], [6.85, 13.716, 16.149], [8.505, 21.191, 16.15], [7.033, 18.698, 16.018], [6.513, 7.096, 18.499], [5.84, 24.576, 18.546], [6.727, 12.102, 18.545], [5.242, 9.594, 18.558], [3.751, 7.11, 18.472], [8.603, 24.58, 18.57], [6.932, 17.099, 18.542], [5.444, 14.582, 18.538], [3.963, 12.109, 18.504], [8.004, 9.61, 18.536], [7.118, 22.062, 18.565], [5.642, 19.574, 18.502], [4.17, 17.09, 18.56], [8.2, 14.601, 18.515], [4.362, 22.066, 18.555], [8.396, 19.577, 18.482], [7.889, 7.984, 20.914], [6.41, 5.489, 20.914], [8.091, 12.973, 20.914], [6.612, 10.478, 20.914], [5.133, 7.984, 20.914], [3.654, 5.489, 20.914], [8.293, 17.962, 20.914], [6.814, 15.467, 20.914], [5.335, 12.973, 20.914], [3.856, 10.478, 20.914], [8.494, 22.951, 20.914], [7.015, 20.456, 20.914], [5.536, 17.962, 20.914], [4.058, 15.467, 20.914], [5.738, 22.951, 20.914], [4.259, 20.456, 20.914], [5.066, 6.32, 23.267], [4.394, 23.783, 23.267], [5.268, 11.31, 23.267], [3.789, 8.815, 23.267], [7.822, 6.32, 23.267], [7.15, 23.783, 23.267], [5.469, 16.299, 23.267], [3.99, 13.804, 23.267], [8.024, 11.31, 23.267], [6.545, 8.815, 23.267], [5.671, 21.288, 23.267], [4.192, 18.793, 23.267], [8.226, 16.299, 23.267], [6.747, 13.804, 23.267], [8.427, 21.288, 23.267], [6.948, 18.793, 23.267]]}, "run_times": ["search of a film's placings with PET-MAD (148 atoms): 138 s on 16 vCPUs (AMD EPYC).", "r²SCAN+rVV10 relaxation of a slab, 5 runs (64 to 148 atoms): 130 to 1,629 s each on 16 vCPUs (AMD EPYC, Intel Xeon).", "r²SCAN+rVV10 levels of a slab (148 atoms): 191 s on 16 vCPUs (AMD EPYC)."]}